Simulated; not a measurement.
{"formula": "Ra2Fe2OSe2F2", "space_group": "I4/mmm", "property": "refractive index and optical absorption", "method": {"name": "r²SCAN by independent particles, moved to HSE06's gap, without excitons, local fields, phonons or spin–orbit coupling", "program": "dft", "known_error": "We have no test on magnets, and in our tests on 54 other crystals with direct gaps over 1.2 eV, it missed the refractive index measured below the gap by 3% on average."}, "notes": ["The onsets share the error of HSE06's gap. In our tests on 44 magnetic insulators of 3d metals, HSE06 missed the measured gap, mostly an edge of absorption, by 0.7 eV on average, and was usually too wide.", "The remaining notes are on the crystal's structure and ground state.", "Nearly all the compounds of Ra from which the hull is built are copies of like elements' compounds, so a missing competing phase is likelier than usual.", "r²SCAN can choose the wrong magnetic order, or give one to a crystal that really has none.", "r²SCAN puts the magnetic metals Cr, Fe and Co too low in energy beside many of their compounds, so this crystal's energy above the hull may be too high."], "caution": "Some of these results are doubtful; see the notes after them.", "values": {"refractive_index_at_long_wavelengths": 2.11, "electronic_permittivity": 4.46, "refractive_index_at_589_nm": 2.18, "refractive_index_at_589_nm_by_polarisation": {"across c": 2.23, "along c": 2.08}, "birefringence_at_long_wavelengths": 0.121, "birefringence_at_589_nm": 0.155, "abbe_number": 20, "onset_of_direct_absorption_at_1_per_μm_eV": 3.3, "onset_above_band_gap_eV": 0.18, "onset_of_direct_absorption_at_10_per_μm_eV": 3.88, "direct_absorption_at_589_nm_per_μm": 0, "efficiency_of_an_ideal_solar_cell_0.5_μm_thick_by_direct_absorption_percent": 1.8}, "structure": {"cell": {"a": 4.219, "c": 20.396}, "sites": [["Ra", "4e", 0, 0, 0.1675], ["Fe", "4c", 0, 0.5, 0], ["O", "2a", 0, 0, 0], ["Se", "4e", 0, 0, 0.4153], ["F", "4d", 0, 0.5, 0.25]], "relaxed_in": "r²SCAN", "starting_structure": "a guess, made by putting other elements into another crystal's structure, with its cell estimated from like compounds, by learned potentials and a fit to DFT's volumes"}, "ground_state": {"method": "r²SCAN", "program": "dft", "energy_above_hull_meV_per_atom": 56, "magnetic_order": "antiferromagnetic"}, "notes_on_the_results": {"notes": ["Every transition is moved up by 2.35 eV, which makes the least direct gap 3.17 eV, as in HSE06. The band gap in HSE06 is 3.13 eV, and without phonons nothing is absorbed between the two.", "The transition across r²SCAN's least direct gap is forbidden or nearly so: its Kane energy 2|p|²/m is under 0.01 eV. No transition at that point up to 3.0 eV higher has a mean Kane energy of 1 eV.", "Some polarisation reaches 1 per μm at 3.30 eV, and at 3.85 eV all of them do, a spread of 0.56 eV. By axis, it is first reached at 3.30 eV across c and 3.85 eV along c. In between, the strongest absorption falls back to 0.02 per μm, at 3.63 eV.", "Up to 10 eV, the mean ε₂, smoothed by 0.1 eV, has 6 peaks, of which the lowest in energy and the most prominent are 0.67 at 3.4 eV, 2.7 at 4.4 eV, 3.4 at 5.7 eV and 5.9 at 7.8 eV.", "Sunlight (AM1.5G) offers 1.2 mA/cm² above the band gap of 3.13 eV, of which a film 500 nm thick on a mirror, with no reflection at its front, absorbs 0.7. With only the radiative loss of a perfect absorber with that gap, a film's efficiency would be 1.8%. That is as uncertain as the absorption near the edge.", "The shift exceeds the gap that it corrects, so the strength of the absorption near the edge is uncertain. Where that absorption is strong, the index is uncertain too, even at long wavelengths. In a magnet one shift for all transitions is crude, and those within an ion's own shell, which colour many such crystals, are missing.", "The remaining notes are on the crystal's structure and ground state.", "Without a U, the gap in r²SCAN of a compound with moments on an open d shell can be several times too narrow."]}, "run_times": {"this_property": ["HSE06 single point with band energies (36 atoms, 9 k-points, bands at 3 k-points, spin-polarised): 68 s on 32 vCPUs (Intel Xeon).", "r²SCAN single point with independent-particle optics, 2 runs (36 atoms, 50 k-points, spin-polarised): 2.7 min (1 k-point for the optics, 130 empty bands) and 2.7 h (219 empty bands, k·p interpolation between the k-points) on 16 vCPUs (Intel Xeon).", "Together these used 45 vCPU-hours."]}}